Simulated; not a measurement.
{"formula": "Ba2FeSbO6", "space_group": "Fm-3m", "property": "magnetic ground state among collinear orders", "method": {"name": "r²SCAN+U (U = 2.5 eV on Fe)", "program": "dft", "known_error": "On oxides and halides with a U in our tests, it told rightly whether a magnet has a net moment or is an antiferromagnet in 158 of 184, missed measured ordered moments by 0.3 μB on average, and gave an order to 10 of 11 that really have none. Its competing phases and elements may have used one too. Put on one zero, their energies agreed within 0.13 meV per atom in nine of ten, but about one magnetic run in fifty ended in another state."}, "notes": ["The moments are spins alone, and a site's is that within a sphere whose radius is about 0.4 of its atom's shortest bond.", "The values with spin–orbit coupling rest on a further run, with no atom moved and the spins started along c. All the others leave it out.", "In our tests on oxides, the gap in r²SCAN with a U missed measured ones by 0.5 eV on average, and was about as often too wide as too narrow."], "caution": "Some of these results are doubtful; see the notes after them.", "structure": {"cell": {"a": 8.111}, "sites": [["Ba", "8c", 0.25, 0.25, 0.25], ["Fe", "4a", 0, 0, 0], ["Sb", "4b", 0.5, 0.5, 0.5], ["O", "24e", 0.253, 0, 0]], "relaxed_in": "r²SCAN+U (U = 2.5 eV on Fe)", "starting_structure": "a calculated one from the Alexandria database"}, "values": {"magnetic_order": "antiferromagnetic", "kind_of_order_is_decided_in_this_method": true, "net_moment_μB_per_formula_unit": 0.0, "site_moments_μB": {"Fe": [4.02, -4.02], "O": [0.07, -0.07]}, "with_spin_orbit": {"sizes_of_spin_moments_μB": {"Fe": 4.02}}, "without_it_on_the_same_k_points": {"sizes_of_spin_moments_μB": {"Fe": 4.02}}, "list_of_orders": [{"order": "the ground state's order (spins opposed in 2/3 of the Fe–Fe pairs at 5.74 Å)", "energy_meV_per_magnetic_atom": -49}, {"order": "spins opposed in half of the Fe–Fe pairs at 5.74 Å", "energy_meV_per_magnetic_atom": -35}, {"order": "parallel spins", "energy_meV_per_magnetic_atom": 0}, {"order": "no moments", "energy_meV_per_magnetic_atom": 3268}]}, "ground_state": {"method": "r²SCAN+U", "program": "dft", "energy_above_hull_meV_per_atom": 0}, "notes_on_the_results": {"notes": ["By their coarse meshes of k-points, the list's energies can be several meV off.", "Spins are opposed in 2/3 of the Fe–Fe pairs at 5.74 Å and in none at 8.11 Å. The spins form alternating (100) layers, 4.1 Å apart.", "This is the lowest state found from four collinear starts. The list's distances and energies, per Fe, are from rougher runs with fewer k-points, on the structure relaxed from parallel spins. With the two compared states relaxed and with the full k-points, this state lies 49 meV per Fe below parallel spins. In the list, the state at +3268 is a metal."]}}